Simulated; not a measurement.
{"step": "H in the O vacancy → the vacancy + H on a nearby anion, in a cell of charge +1", "site": "a vacancy of O", "place": "0.6 Å into the amorphous InGaZn₄O₇ from interface 1, amorphous InGaZn₄O₇ under amorphous HfO₂", "stack": "amorphous HfO₂ on amorphous InGaZn₄O₇", "series": ["the reactions of one O vacancy (at O142, a vacancy of O) in a stack of amorphous HfO₂ on amorphous InGaZn₄O₇, by the reagent", "the step H in the O vacancy → the vacancy + H on a nearby anion, in a cell of charge +1, at the O vacancy of amorphous InGaZn₄O₇ in a stack of amorphous HfO₂ on amorphous InGaZn₄O₇, by its depth at interface 1, amorphous InGaZn₄O₇ under amorphous HfO₂"], "model": "The clean cell has 263 atoms and is 11.0 × 11.0 Å in the plane. It repeats 14 Å of amorphous InGaZn₄O₇ and 12 Å of amorphous HfO₂, with no vacuum. The periodic stack has 14 Å of amorphous InGaZn₄O₇ and 12 Å of amorphous HfO₂, with two abrupt interfaces and no hydrogen. Both glasses were melted and quenched together, with walls to keep their cations from mixing, on the learned potential NEP89, and then annealed on the learned potential PET-MAD, while a restraint kept the layers from polarising along the normal. This one was chosen from 10 that r²SCAN relaxed, by their energies, gaps, built-in fields and odd coordinations. r²SCAN aged it by keeping whichever of 560 local disturbances lowered it, and relaxed its atoms and its period at a fixed area. It is one model of many possible local structures.", "method": "Plane-wave PAW DFT in our DFT code, with waves that fade out about a cutoff of 510 eV and end at 561, the one k-point (¼, ¼, ¼) and 0.01 eV of Gaussian smearing. A model of springs sketched routes for this step, with its possible partners and the sides from which they meet. A learned potential followed those, and proposed 4 routes. The meta-GGA r²SCAN took a single point at each one's top, and relaxed the ends of the lowest 3, with all atoms free in a fixed lattice. It ran a climbing-image nudged elastic band of five inner images on 2 of them, and the one with about the lowest top is given, with a preference for the named bonds and for low ends. The screened hybrid HSE06 then relaxed that route's ends and band again. The values in the double range-separated hybrid HISS are single points on HSE06's structures. A charge's periodic images are removed by this study's own solution of Komsa and Pasquarello's model for layered dielectrics. A band edge is the bulk's in the same functional, lined up by the potential in its layer. Every functional's start, top and end were solved with a search for lower electronic states. This is one step at one site of one model, and another mechanism can be lower. The energies have no vibrations, tunnelling or temperature.", "known_errors": "Against 10 measured activation energies of H₂'s reaction with dangling bonds and of the H's loss, with zero-point terms, HSE06 was 0.35 eV off on average (16% of their size). That missed our marks, but beat predicting no change between like cases. The others' mean misses were: HISS 0.36 eV (17%), r²SCAN 0.39 eV (18%). At the Si and Ge of a channel, its barriers counted from H₂ in the gas were on average 0.33 eV too low (21%), and its energies to free an H atom 0.48 eV too high (18%). Some of the measured barriers count from H₂ dissolved in the oxide, which could move that first error by 0.1 eV (6%) either way. Those are all in Si, SiGe, SiC or SiO₂, and no other material's, passivant's or step's energy was checked. In 162 cases drawn at random, a wider search from another seed found a top over 0.1 eV lower in r²SCAN for 11, by up to 1.05 eV (65% of its barrier). In 124 cases, VASP's r²SCAN barrier on the same structures differed by 0.01 eV on average (0.9%).", "notes": ["In HSE06 O190 has left its own site at the end, and lies 0.9 Å from the vacancy's. So the vacancy has moved, and the energies that use the end include that move.", "The two paths differ in whether Ga6–H264 and Ga6–Hf162 change, so some of the functionals' spread may come from that."], "conventions": "The reaction energy is the end's less the start's. Each is this route's own local minimum, with the reactants or the products side by side, and their lowest form can lie well under it. Atoms keep their numbers in the clean stack, but for added ones and the site's own H, which follow those, and z runs across the layers. Each near atom is given in one periodic image, so a bond may cross the cell's edge. An IAO charge is an atom's charge in our DFT code's intrinsic atomic orbitals. This thin cell's gap is wider than the bulk's, so it can hold a carrier on atoms that it would leave in a thick layer.", "bonds_in_HSE06": {"broken": ["Ga6–H264"], "formed": ["Ga6–Hf162", "O190–H264"]}, "barrier_eV": {"HSE06": 0.96, "HISS": 1.15, "r²SCAN": 0.93}, "reverse_barrier_eV": {"HSE06": 0.13, "HISS": 0.12, "r²SCAN": 0.08}, "reaction_energy_eV": {"HSE06": 0.83, "HISS": 1.03, "r²SCAN": 0.85}, "agreement_of_the_functionals": {"spread_of_the_barrier": "0.22 eV, or 23% of HSE06's barrier", "all_give_the_reaction_energy_one_sign": true}, "paths": {"HSE06": {"distance_along_it_angstrom": [0.0, 0.43, 0.93, 1.44, 1.9, 2.22, 2.53], "uncorrected_energy_eV": [0.0, 0.02, 0.07, 0.37, 0.95, 0.84, 0.82], "lengths_angstrom": {"Ga6–Hf162": [3.49, 3.47, 3.42, 3.37, 3.28, 3.18, 3.11], "Ga6–H264": [1.56, 1.55, 1.54, 1.54, 1.75, 1.93, 1.95], "Hf174–H264": [2.23, 2.38, 2.63, 2.57, 2.45, 2.43, 2.46], "O190–H264": [2.31, 2.25, 2.19, 1.8, 1.23, 1.02, 1.01]}}, "r²SCAN": {"distance_along_it_angstrom": [0.0, 0.45, 0.9, 1.3, 1.74, 1.96, 2.21], "uncorrected_energy_eV": [0.0, 0.03, 0.12, 0.42, 0.92, 0.85, 0.84], "lengths_angstrom": {"Hf174–H264": [2.22, 2.36, 2.49, 2.48, 2.41, 2.41, 2.44], "O190–H264": [2.32, 2.26, 2.12, 1.78, 1.24, 1.05, 1.03]}}}, "hydrogen's_vibrations_in_r²SCAN": {"moving_atoms_with_all_others_held": ["H264"], "harmonic_modes_per_cm": {"start": [575, 897, 1962], "top": ["922i", 977, 1099], "end": [744, 998, 2387]}, "zero_point_energy_to_add_eV": {"barrier": {"H": -0.084, "D": -0.06}, "reverse_barrier": {"H": -0.127, "D": -0.09}, "reaction_energy": {"H": 0.043, "D": 0.03}}}, "rates": {"about": "Estimates as (kT/h) exp(−barrier/kT), with any zero-point term above, and with no entropy or tunnelling. They are for atoms that already lie as at that end, so the supply of a reactant isn't in them. A barrier under 0.15 eV has none, nor has a path with no top between its ends, or an end that is held or that lies over a dip. The isotope ratio is from the harmonic partition functions of the modes above. An error of 0.1 eV is a factor of 18 at 125 °C, and of 6 at 400 °C.", "forward at 125 °C": {"log10_per_second": {"HSE06": 1.8, "HISS": -0.6, "r²SCAN": 2.2}, "spread_in_decades": 2.8, "rate_over_that_with_D_for_every_moving_H": 2.3}, "forward at 400 °C": {"log10_per_second": {"HSE06": 6.6, "HISS": 5.2, "r²SCAN": 6.8}, "spread_in_decades": 1.6, "rate_over_that_with_D_for_every_moving_H": 1.8}}, "electrons_in_HSE06": {"gap of amorphous InGaZn₄O₇, eV": 2.47, "start": {"iao_charges": {"H264": -0.21, "Ga6": 0.77, "Zn53": 1.49, "Hf174": 1.45, "O190": -1.11}, "localised orbitals over the valence edge of amorphous InGaZn₄O₇": [{"eV": 0.08, "spin": "both", "filling": 1.0, "largest_shares": {"O190": 0.23, "H264": 0.15, "O254": 0.08, "O218": 0.05}}]}, "top": {"iao_charges": {"H264": 0.11, "Ga6": 0.41, "Zn53": 1.49, "Hf174": 1.48, "O190": -1.01}, "localised orbitals over the valence edge of amorphous InGaZn₄O₇": [{"eV": 1.83, "spin": "both", "filling": 1.0, "largest_shares": {"H264": 0.22, "Ga6": 0.19, "O190": 0.17, "O104": 0.07}}]}, "end": {"iao_charges": {"H264": 0.26, "Ga6": 0.31, "Zn53": 1.49, "Hf174": 1.49, "O190": -0.95}, "localised orbitals over the valence edge of amorphous InGaZn₄O₇": [{"eV": 1.99, "spin": "both", "filling": 1.0, "largest_shares": {"Ga6": 0.26, "H264": 0.15, "O104": 0.09, "O131": 0.07}}]}}, "ends_in_HSE06": {"start": [{"atom": "H264", "bonds_angstrom": {"Ga6": 1.561, "Hf174": 2.233}, "bond_angles_degrees": [142.8]}, {"atom": "Ga6", "bonds_angstrom": {"H264": 1.561, "O201": 1.867, "O131": 1.875, "O104": 1.901}, "bond_angles_degrees": [102.3, 104.4, 105.1, 105.7, 119.9, 120.5]}, {"atom": "Zn53", "bonds_angstrom": {"O190": 1.91, "O111": 1.937, "O217": 1.953, "O92": 2.044}, "bond_angles_degrees": [94.8, 99.0, 100.1, 101.9, 126.5, 126.6]}, {"atom": "Hf174", "bonds_angstrom": {"O243": 1.972, "O190": 1.983, "O245": 2.02, "O81": 2.065, "H264": 2.233, "O116": 2.276}}, {"atom": "O190", "bonds_angstrom": {"Zn53": 1.91, "Hf174": 1.983, "Zn33": 1.985}, "bond_angles_degrees": [107.0, 123.6, 129.1]}], "end": [{"atom": "H264", "bonds_angstrom": {"O190": 1.009}}, {"atom": "Ga6", "bonds_angstrom": {"O131": 1.937, "O201": 1.982, "O104": 1.987, "Hf162": 3.108}, "bond_angles_degrees": [71.8, 96.4, 99.7, 102.9, 118.6, 163.6]}, {"atom": "Zn53", "bonds_angstrom": {"O111": 1.899, "O217": 1.926, "O92": 1.993, "O190": 2.047}, "bond_angles_degrees": [96.2, 97.1, 99.7, 105.3, 117.6, 134.7]}, {"atom": "Hf174", "bonds_angstrom": {"O243": 1.902, "O245": 1.947, "O81": 2.048, "O190": 2.111, "O116": 2.245}}, {"atom": "O190", "bonds_angstrom": {"H264": 1.009, "Zn53": 2.047, "Hf174": 2.111, "Zn33": 2.265}, "bond_angles_degrees": [82.8, 98.0, 101.8, 108.7, 123.0, 132.5]}]}, "near_atoms_in_HSE06_angstrom": {"start": {"H264": [0.23, 0.4, 1.0], "O190": [-1.26, -0.1, -0.68], "Ga6": [1.58, 0.78, 0.31], "Zn53": [-0.53, -1.85, -0.89], "Hf174": [-1.97, 0.78, 0.95], "O104": [2.11, -0.07, -1.3], "Zn33": [-1.29, 1.26, -2.13], "O201": [1.38, 2.56, -0.22], "O254": [0.87, -1.07, 2.75], "O116": [-1.74, 2.5, -0.52], "O81": [-1.97, -0.94, 2.1], "O217": [0.32, -2.93, 0.5], "O111": [0.0, -1.73, -2.75], "O131": [2.91, 0.31, 1.54], "Hf162": [1.94, -2.4, 1.69], "Zn46": [-0.31, 3.54, 0.16], "O95": [0.43, 1.38, -3.29], "Zn62": [1.36, -0.35, -3.33], "O238": [1.39, 2.24, 2.53], "O245": [-1.72, 2.25, 2.32], "Zn32": [-2.64, -2.47, 1.02], "O92": [-2.35, -2.77, -1.09], "O97": [-3.05, 0.31, -2.65], "Hf168": [2.01, 0.55, 3.5], "O243": [-3.88, 1.05, 0.55], "Zn36": [-4.29, 1.11, -1.41], "Zn29": [-3.32, 3.65, -0.21]}, "top, those over 0.1 Å from the start": {"H264": [0.0, 0.0, 0.0], "O190": [-1.1, -0.11, -0.54], "Ga6": [1.63, 0.6, 0.24], "Zn53": [-0.52, -1.97, -0.93], "Hf174": [-2.06, 0.81, 1.04], "O104": [2.29, -0.03, -1.51], "O254": [0.81, -1.01, 2.69], "O217": [0.23, -3.03, 0.51], "O131": [2.97, 0.42, 1.59], "Hf162": [1.85, -2.37, 1.62], "O97": [-2.97, 0.28, -2.57]}, "end, those over 0.1 Å from the start": {"H264": [-0.11, -0.02, -0.22], "O190": [-1.05, -0.08, -0.58], "Ga6": [1.72, 0.47, 0.24], "Zn53": [-0.51, -2.01, -0.96], "Hf174": [-2.05, 0.83, 1.04], "O104": [2.33, 0.0, -1.6], "Zn33": [-1.3, 1.48, -2.21], "O201": [1.4, 2.39, -0.13], "O254": [0.8, -0.99, 2.69], "O217": [0.18, -3.05, 0.51], "O131": [3.03, 0.52, 1.66], "Hf162": [1.81, -2.33, 1.57], "O238": [1.29, 2.22, 2.59], "O97": [-2.95, 0.3, -2.57]}}, "other_routes_in_r²SCAN": ["Its top lies 0.28 eV over the given one's."], "run_times": ["r²SCAN relaxation in our DFT code (263 atoms): 108 s on 16 vCPUs (AMD EPYC).", "r²SCAN single point with a search for lower states in our DFT code, 4 runs (263 atoms): 173 to 512 s each on 32 vCPUs (AMD EPYC).", "sketches of the reaction's routes from a model of springs, 2 runs: 5 to 6 s each on 2 vCPUs (AMD EPYC).", "searches for saddles and their ends with a learned potential, and not DFT, 2 runs (263 atoms): 52 to 56 s each on one shared H100.", "r²SCAN single point in our DFT code, 15 runs (263 atoms): 62 to 127 s each on 16 vCPUs (AMD EPYC, Intel Xeon).", "r²SCAN relaxation of a reaction's end in our DFT code, 27 runs (263 atoms): 155 to 554 s each on 16 vCPUs (AMD EPYC, Intel Xeon).", "r²SCAN elastic band in our DFT code, 4 runs (263 atoms): 549 to 2,271 s each on 32 vCPUs (AMD EPYC).", "HSE06 relaxation in our DFT code (263 atoms): 42 s on one H200.", "HSE06 single point with a search for lower states in our DFT code (263 atoms): 1,211 s on 32 vCPUs (AMD EPYC).", "HSE06 relaxation of a reaction's end in our DFT code (263 atoms): 26 s on one H100.", "HSE06 relaxation of a reaction's end in our DFT code (263 atoms): 29 s on one H200.", "HSE06 elastic band in our DFT code (263 atoms): 163 s on one H100.", "HSE06 single point with a search for lower states in our DFT code, 2 runs (263 atoms): 59 to 65 s each on one H200.", "HSE06 single point with a search for lower states in our DFT code (263 atoms): 66 s on one H100.", "HISS single point with a search for lower states in our DFT code, 3 runs (263 atoms): 82 to 93 s each on one H200.", "HISS single point with a search for lower states in our DFT code (263 atoms): 1,617 s on 32 vCPUs (AMD EPYC).", "r²SCAN displacements of hydrogen in our DFT code, 3 runs (263 atoms): 310 to 366 s each on 16 vCPUs (AMD EPYC).", "search of the reaction's routes with the learned potential PET-MAD (263 atoms): 1,197 s on 16 vCPUs (AMD EPYC)."]}